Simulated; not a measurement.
{"formula": "Mg2Ni12P7", "space_group": "P-6", "property": "plasma frequency and Fermi velocity", "method": {"name": "r²SCAN", "program": "The DFT code and BoltzTraP2 26.3.1", "known_error": "In our tests on 28 metals, its plasma frequencies missed the measured ones by 13% in the median and were mostly too high, most of all in the magnets Fe and FeSn, at 1.7 and 2.6 times the measured."}, "notes": ["BoltzTraP2 interpolated the bands from 1924 irreducible k-points. The sums over the Fermi surface are at 300 K, without spin–orbit coupling. The plasma frequency is Drude's, unscreened. All electrons are taken to have one mean free path λ, which isn't calculated. Correlations that make electrons heavier are left out."], "values": {"plasma_frequency_eV": 2.77, "rms_fermi_velocity_1e5_m_per_s": 2.3, "resistivity_times_mean_free_path_1e-16_ohm_m2": 16.2, "lowest_plasma_frequency_eV": 2.37, "highest_plasma_frequency_eV": 3.43, "resistivity_times_mean_free_path_along_best_axis_1e-16_ohm_m2": 11.3, "resistivity_times_mean_free_path_along_worst_axis_1e-16_ohm_m2": 20.8}, "structure": {"cell": {"a": 8.97, "c": 3.542}, "sites": [["Mg", "1a", 0, 0, 0], ["Mg", "1d", "1/3", "2/3", 0.5], ["Ni", "3j", 0.1043, 0.3995, 0], ["Ni", "3j", 0.3894, 0.2111, 0], ["Ni", "3k", 0.0476, 0.7699, 0.5], ["Ni", "3k", 0.545, 0.1168, 0.5], ["P", "1e", "2/3", "1/3", 0], ["P", "3j", 0.0796, 0.6281, 0], ["P", "3k", 0.257, 0.0389, 0.5]], "relaxed_in": "r²SCAN", "starting_structure": "a calculated one from the Open Quantum Materials Database"}, "ground_state": {"method": "r²SCAN", "program": "dft", "energy_above_hull_meV_per_atom": 0, "magnetic_order": "none"}, "notes_on_the_results": {"notes": ["The plasma frequency is 2.37 eV in the ab plane and 3.43 along c, with a root mean square of 2.77. On their own k-mesh, these sums have 0.65 states per eV and atom at the Fermi level.", "The resistivity times λ is 20.8 × 10⁻¹⁶ Ω m² in the ab plane and 11.3 along c, with a harmonic mean of 16.2."]}, "run_times": {"this_property": ["r²SCAN single point with band energies, 12 runs (21 atoms, 275 k-points): from 14 s (bands at 42 k-points) to 4.6 min (bands at 641 k-points) on 16 vCPUs, summing to 20 min.", "BoltzTraP2, band interpolation and Boltzmann transport, 5 runs (21 atoms, 10 bands): from 4 s (280 irreducible k-points) to 26 s (1,924 irreducible k-points) on 4 vCPUs (AMD EPYC), summing to 45 s.", "Together these used 5.4 vCPU-hours."]}}